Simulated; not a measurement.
{"formula": "PrNi4Cd", "space_group": "F-43m", "property": "surface energy and work function", "of": {"face": "(1 0 0)", "termination": "half a plane of Cd, with 2 Ni at 0.90 Å beneath it as cut"}, "method": {"name": "r²SCAN on a slab", "program": "our DFT code", "known_error": "In our r²SCAN tests on four faces of Fe and Ni, work functions were 0.25 to 1.0 eV too low, and Fe's mean surface energy matched measurement; other magnets' are untested."}, "notes": ["The slab was started in the crystal's magnetic order, and no other was tried at the face.", "The surface stress is rough: in our test on one face of a metal, it went from 0.8 to 1.9 N/m with the mesh and the thickness.", "The cut leaves half of one plane on each side, and a face that ends in a whole plane can have very different values.", "The cut breaks 23.9 Ni–Cd (2.94 Å), 15.9 Ni–Ni (2.54 Å), 15.9 Pr–Ni (2.94 Å) and 8.0 Pr–Cd (3.07 Å) bonds per nm², for the two new faces together.", "The slab is bare and stoichiometric. A learned potential (PET-OMat) chose its cut and starting positions, from which r²SCAN relaxed it. A reconstruction may have been missed, and no other thickness was tried.", "The remaining notes are on the crystal's structure and ground state.", "Pr is calculated as trivalent, with its 4f electrons held in the core, so their moment and levels are left out. Its PAW file is pslibrary's, regenerated with an added f projector that was set by agreement with VASP."], "caution": "The crystal's structure or ground state is in some doubt; see the notes after the results.", "values": {"surface_energy_J_per_m2": 1.61, "work_function_eV": 4.15, "tensile_surface_stress_averaged_over_directions_N_per_m": 1.3, "outer_atoms_move_out_from_slab_middle_A": {"Cd": -0.12}}, "structure": {"cell": {"a": 7.092}, "sites": [["Pr", "4a", 0, 0, 0], ["Ni", "16e", 0.6232, 0.6232, 0.6232], ["Cd", "4c", 0.25, 0.25, 0.25]], "relaxed_in": "r²SCAN", "starting_structure": "a calculated one from the Materials Project", "slab": {"atoms": 36, "thickness_A": 10.6, "surface_cell": {"a": 7.09, "b": 7.09, "gamma": 90.0}}}, "ground_state": {"method": "r²SCAN", "program": "our DFT code", "energy_above_hull_meV_per_atom": 12, "magnetic_order_without_4f_moments": "ferromagnetic"}, "notes_on_the_results": {"notes": ["Another cut of this face gives 1.69 J/m², as the mean of its two sides.", "Another cut of this face gives 1.6 J/m².", "The remaining notes are on the crystal's structure and ground state.", "DFT often gives a metal weak moments, outside its 4f shells, that the real one lacks, so this one's may not be real. In the real crystal, ordered 4f spins can induce such weak moments, and set their order."]}, "run_times": {"this_property": ["The learned potential PET-OMat, first guess at the structure, which DFT may not use (6 atoms): 6 s on 4 vCPUs (Intel Xeon).", "The learned potential PET-OMat, screening and relaxations of candidate slabs, 3 runs (at most 96 atoms): from 28 s (1 face) to 2.5 min (7 faces) on 16 vCPUs (AMD EPYC), summing to 3.5 min.", "Our DFT code, r²SCAN relaxation in a fixed cell, 7 runs (spin-polarised, cell with vacuum): from 79 s (18 atoms, 64 k-points, 4 steps) to 14 min (60 atoms, 20 k-points, 5 steps) on 16 vCPUs (Intel Xeon), summing to 34 min.", "Our DFT code, r²SCAN single point, 11 runs (spin-polarised): from 59 s (18 atoms, 121 k-points, cell with vacuum) to 17 min (60 atoms, 42 k-points, cell with vacuum) on 16 vCPUs (Intel Xeon), summing to 62 min.", "Our DFT code, r²SCAN single point, 2 runs (6 atoms, spin-polarised): 6.4 min (1,936 k-points) and 7.6 min (2,299 k-points) on 4 vCPUs (Intel Xeon).", "Together these used 28 vCPU-hours.", "These runs were for 7 cuts of its faces together."]}}